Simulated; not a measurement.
{"material": "amorphous Ti₉₂La₈ oxide", "nominal_atomic_percent": {"La": 2.7, "O": 66.22, "Ti": 31.08}, "how_its_cells_were_made": "The learned potential PET-MAD-S 1.6 cooled 6 melts of about 100 atoms (starting temperature 2800 to 3300 K) at 61 to 73 K/ps, with its pressure corrected to DFT's, to 45% of their starting temperature, and then to 300 K in a few ps. VASP, in r²SCAN+rVV10 without spin, then relaxed each glass's atoms and volume at 0 K. Springs kept the hot anions from pairing. So fast a quench leaves more disorder than a real glass has, and the composition may really crystallise or unmix.", "cell": "Number 6 of 6. One cell's values scatter about the glass's.", "atoms_in_the_cell": {"La": 2, "O": 67, "Ti": 32}, "structure": {"method": "A learned potential's quench, last relaxed in r²SCAN+rVV10 by our DFT code.", "cubic_cell_side_angstrom": 10.523, "positions_angstrom": {"La": [[9.37, 10.01, 7.25], [0.54, 1.45, 3.76]], "O": [[7.86, 7.7, 0.63], [3.94, 10.24, 7.66], [5.91, 5.31, 6.75], [10.44, 5.7, 0.68], [4.15, 3.67, 5.68], [5.5, 8.89, 9.11], [4.78, 6.23, 9.95], [5.65, 9.03, 0.99], [5.72, 0.05, 5.4], [9.5, 8.07, 8.84], [2.33, 5.02, 2.2], [3.27, 7.52, 1.68], [8.28, 5.82, 2.66], [9.61, 4.2, 8.1], [9.8, 2.99, 0.33], [0.38, 6.85, 3.03], [7.81, 1.88, 9.92], [0.21, 0.76, 1.58], [4.56, 3.89, 1.15], [0.47, 8.18, 0.7], [4.08, 9.81, 3.29], [4.46, 1.78, 2.46], [6.4, 3.78, 9.45], [2.09, 6.45, 4.73], [7.84, 4.0, 5.16], [0.49, 10.23, 9.98], [6.83, 6.75, 8.67], [10.08, 4.99, 4.7], [4.67, 7.07, 4.08], [2.43, 5.44, 10.34], [7.45, 6.81, 4.93], [10.08, 2.64, 6.18], [9.01, 8.7, 2.73], [8.5, 10.36, 4.92], [1.29, 9.46, 3.04], [7.35, 3.53, 1.81], [2.08, 2.64, 1.14], [3.02, 0.16, 0.67], [0.63, 0.04, 5.6], [6.89, 0.3, 7.97], [1.15, 9.3, 7.71], [1.79, 3.42, 4.39], [0.76, 6.43, 8.65], [4.8, 1.33, 9.8], [9.92, 1.38, 8.6], [5.62, 6.53, 1.65], [2.61, 8.76, 5.49], [7.5, 8.73, 6.57], [3.89, 4.15, 8.48], [5.72, 4.72, 3.73], [8.47, 10.29, 0.43], [5.98, 2.29, 4.26], [8.37, 5.34, 10.06], [2.71, 8.64, 9.69], [6.29, 2.65, 7.11], [5.21, 7.92, 6.55], [8.84, 2.24, 3.57], [1.94, 1.68, 7.32], [3.02, 1.14, 5.08], [1.56, 4.23, 6.93], [8.72, 6.14, 6.98], [1.26, 3.64, 9.36], [6.66, 8.35, 3.23], [6.95, 0.39, 2.64], [9.98, 8.17, 5.19], [3.17, 6.4, 7.27], [0.01, 3.97, 2.55]], "Ti": [[2.32, 5.2, 8.37], [7.52, 9.34, 1.62], [4.68, 8.28, 2.54], [3.63, 7.24, 5.69], [5.65, 3.37, 2.51], [9.3, 4.33, 6.23], [0.37, 2.76, 7.95], [0.86, 8.26, 9.24], [1.28, 5.13, 3.7], [6.95, 6.96, 6.8], [4.02, 9.85, 9.54], [9.73, 7.09, 1.58], [9.69, 1.03, 10.49], [8.06, 3.66, 0.05], [1.32, 9.87, 1.11], [2.58, 2.98, 5.98], [8.92, 4.18, 3.34], [5.41, 5.06, 8.62], [8.3, 8.5, 4.48], [2.11, 10.4, 6.58], [6.52, 6.37, 3.33], [4.53, 0.76, 4.14], [5.99, 3.69, 5.73], [9.35, 6.17, 8.72], [6.34, 1.84, 8.84], [1.06, 8.16, 4.28], [7.5, 1.12, 4.1], [3.65, 1.97, 0.8], [3.68, 5.8, 1.09], [6.17, 7.5, 10.33], [1.03, 4.19, 0.64], [5.72, 9.69, 7.04]]}}, "density": {"method": "The volume that VASP's r²SCAN+rVV10 gave after the learned potential's quench.", "known_error": "It was 4% from the measured density (root mean square) in 45 oxide glasses and dense films.", "g_per_cm3": 4.11}, "thermal_conductivity": {"method": "Calculated by the harmonic theory of Allen and Feldman, in r²SCAN+rVV10 without spin, by our plane-wave PAW DFT code. That relaxed the cell's atoms again at its volume, to 0.003 eV/Å, and found its force constants by perturbation theory, at 500 eV and Γ. They were interpolated to 4×4×4 wavevectors, with the long-ranged forces of the Born charges. A mode's diffusivity sums its couplings to the others by the heat flux, and we gave that sum's delta function a Gaussian's standard deviation of 1.2 meV, which is four spacings of the lower half of the modes. The modes have Bose–Einstein statistics, and the structure is frozen at every temperature. Anharmonicity, the long free paths of sound waves, any electrons' heat and a film's interfaces are left out.", "known_error": "It usually reads low, and it failed its check on films. For about 55 bulk oxide glasses at room temperature, it gave a median 0.8 of the measured value, and 0.65 to 1.1 for eight in ten. About a quarter of those were measured as diffusivities, which we multiplied by our own heat capacities. For 19 oxide and nitride films the median was 0.8 too, but that range was 0.5 to 1.6, and it predicted the changes between one laboratory's films no better than assuming none. In–Zn and In–Ga–Zn oxides read 0.45 to 0.75, and no oxide of Hf or Zr could be checked. Other temperatures are nearly unchecked, and the cold values can be much lower still, as Si₃N₄'s was at 100 K.", "at_300_k_w_per_m_k": 1.19, "along_x_y_and_z_at_300_k_w_per_m_k": [1.1, 1.25, 1.22], "by_temperature_w_per_m_k": {"100 K": 0.523, "150 K": 0.778, "200 K": 0.964, "250 K": 1.1, "300 K": 1.19, "400 K": 1.31, "500 K": 1.37, "600 K": 1.41}}, "dielectric_response": {"method": "Perturbation theory in r²SCAN+rVV10 by our DFT code, on a shifted 2×2×2 mesh, with the ions' part from the harmonic modes at Γ. One soft mode can dominate that part in a cell.", "known_error": "These weren't themselves checked against measurements. In 356 oxide cells both constants were a median 2% above those of a method in VASP, whose static constant erred by about 25% against measured oxides. That one was 1.6 to 1.8 times too high for five of nine films with much La or Zr, and only 0.4 to 0.6 of the four highest measured constants, those of Nb₂O₅, SrTa₂O₆, LaLuO₃ and a bismuth borate.", "electronic_dielectric_constant": 5.58, "static_dielectric_constant": 35.7, "mean_born_charges_e": {"La": 4.63, "O": -2.72, "Ti": 5.4}}, "run_times": ["r²SCAN+rVV10 relaxation, perturbation theory with a field and Allen–Feldman sums in our DFT code (101 atoms): 493 s on 16 vCPUs (AMD EPYC)."]}